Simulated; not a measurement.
{"material": "amorphous HfSiO₄", "defect": "electrons trapped by the film itself, singly and as a closed-shell pair", "method": "These results are calculated by density functional theory, in the hybrid HSE06 unless a key names another functional. The film is modelled by 6 periodic cells, with no surface, which were chosen from 8 for a low energy, a wide gap and few dangling bonds. First the learned potential PET-MAD-S 1.6 quenched them from the melt at about 70 K/ps, with springs to keep hot anions from pairing. r²SCAN then aged each by keeping whichever of over 100 local disturbances lowered it, and r²SCAN+rVV10 relaxed it to zero stress. Plain r²SCAN then relaxed its atoms once more. Each site is one cell, with the deepest trap that was found in it at each charge. A pair can lie elsewhere than a single carrier, or switch several bonds, so U needn't be one trap's. Our plane-wave PAW DFT code relaxed each charge at fixed volume and spin, first in r²SCAN (500 eV) from distorted starts and from the neighbouring charges' structures, and then in HSE06 (450 eV) from the best of those, at Γ. Spin–orbit coupling and zero-point motion are left out. Charged cells have Kumagai and Oba's correction, and vertical levels that of Gake et al., both in our own code, with the film's dielectric constants from perturbation theory in r²SCAN, at Γ in one to three of its cells.", "known_error": "In our tests, mostly on vacancies, H and main-group guests in oxides and nitrides, a site's thermodynamic level in HSE06 moved by 0.05 eV in VASP at the same structures (root mean square), by 0.2 in a cell four times as large, and by 0.2 with 60% more starts, which moved a mean of six sites by 0.1. Most hardly moved, and a few by 1 eV or more. Those starts moved HSE06's vertical levels by 0.4 eV, and formation energies in both HSE06 and r²SCAN by 0.2, apart from two sites in Si₃N₄. Where we compared them, HSE06's gaps of such cells lay from about 1.5 eV under measured ones (SiO₂ and AlN) to about 1 over (Nb₂O₅), so whether a level near an edge is in a real film's gap isn't settled.", "check_against_measurements": "In HSE06, eleven vertical levels in amorphous oxides were 0.9 eV from measured absorption, photoemission and detrapping energies (root mean square), which misses our bar of 0.6, though an absorption also has the attraction that these leave out. The error in a change was 1.2 eV, against 2.1 for predicting none. HSE06's thermodynamic levels in two silicate glasses failed against redox potentials in melts: under 80% of pairs were in order, and changes were worse than predicting none. A melt compensates each charge and these cells don't, and the errors follow the defect's charge, by about 1 eV for each unit.", "definitions": "A level is the Fermi level at which two relaxed charges are equal in energy, whatever barrier lies between them. A vertical level keeps the atoms of its first charge, and has no attraction between electron and hole. Each method's edges are its own highest filled and lowest empty levels of the same cell with nothing added. They can be tail states, and they and the film's own traps can lie on the miscoordinated atoms that a fast quench leaves. U is the level at which a charge gains an electron less that at which it loses one. A carrier counts as spread if under about half of it lies in a sphere of 15 atoms' volume. So small a cell can't hold a shallow, hydrogen-like state. A state with no unpaired electron is spin-restricted. Each method has its own state of each charge, which is the lowest that it found, except that one with a spread carrier has to be 0.7 eV lower to count. Charges that weren't tried can be lower, as the film itself can trap further carriers. A bond is any contact within 0.45 Å of the covalent radii's sum that no third atom bridges at over 80°.", "charges_tried": ["0", "−1", "−2"], "sites": 6, "levels": [{"charges": "0/−1", "above_valence_edge_in_hse06_ev": {"mean": 5.36, "standard_deviation": 0.13, "sites": 6}, "below_conduction_edge_in_hse06_ev": {"mean": 0.58, "standard_deviation": 0.12, "sites": 6}, "above_valence_edge_by_site_in_hse06_ev": [5.14, 5.47, 5.34, 5.41, 5.49, 5.33], "above_valence_edge_in_r2scan_ev": {"mean": 4.47, "standard_deviation": 0.12, "sites": 6}}, {"charges": "−1/−2", "above_valence_edge_in_hse06_ev": {"mean": 5.23, "standard_deviation": 0.56, "sites": 6}, "below_conduction_edge_in_hse06_ev": {"mean": 0.71, "standard_deviation": 0.57, "sites": 6}, "above_valence_edge_by_site_in_hse06_ev": [5.76, 5.39, 5.46, 5.0, 4.19, 5.55], "above_valence_edge_in_r2scan_ev": {"mean": 4.39, "standard_deviation": 0.59, "sites": 6}}, {"charges": "0/−2", "above_valence_edge_in_hse06_ev": {"mean": 5.29, "standard_deviation": 0.24, "sites": 6}, "below_conduction_edge_in_hse06_ev": {"mean": 0.64, "standard_deviation": 0.24, "sites": 6}, "above_valence_edge_by_site_in_hse06_ev": [5.45, 5.43, 5.4, 5.21, 4.84, 5.44], "above_valence_edge_in_r2scan_ev": {"mean": 4.43, "standard_deviation": 0.26, "sites": 6}}], "vertical_levels": [{"from_charge": "−1", "to_charge": "0", "above_valence_edge_in_hse06_ev": {"mean": 3.88, "standard_deviation": 0.26, "sites": 6}, "below_conduction_edge_in_hse06_ev": {"mean": 2.06, "standard_deviation": 0.29, "sites": 6}, "above_valence_edge_by_site_in_hse06_ev": [3.77, 3.56, 3.73, 4.15, 4.22, 3.85]}, {"from_charge": "−1", "to_charge": "−2", "above_valence_edge_in_hse06_ev": {"mean": 6.65, "standard_deviation": 0.16, "sites": 6}, "below_conduction_edge_in_hse06_ev": {"mean": -0.71, "standard_deviation": 0.15, "sites": 6}, "above_valence_edge_by_site_in_hse06_ev": [6.73, 6.62, 6.64, 6.8, 6.73, 6.36], "notes_on_hse06": ["At all 6 sites it lies within the conduction band."]}, {"from_charge": "−2", "to_charge": "−1", "above_valence_edge_in_hse06_ev": {"mean": 2.9, "standard_deviation": 1.6, "sites": 6}, "below_conduction_edge_in_hse06_ev": {"mean": 3.04, "standard_deviation": 1.63, "sites": 6}, "above_valence_edge_by_site_in_hse06_ev": [4.73, 3.2, 2.56, 1.59, 0.75, 4.59]}], "u_by_charge_in_hse06_ev": {"−1": {"mean": -0.14, "standard_deviation": 0.66, "sites": 6}}, "states_in_hse06": [{"charge": "0", "sites_where_it_is_the_lowest_of_the_charges_tried_somewhere_in_the_gap": 6, "sites_by_unpaired_electrons": {"0": 6}}, {"charge": "−1", "sites_by_where_its_carriers_lie": {"bound": 6}, "sites_where_it_is_the_lowest_of_the_charges_tried_somewhere_in_the_gap": 3, "sites_by_unpaired_electrons": {"1": 6}, "sites_by_element_with_most_spin": {"Hf": 6}}, {"charge": "−2", "sites_by_where_its_carriers_lie": {"bound": 6}, "sites_where_it_is_the_lowest_of_the_charges_tried_somewhere_in_the_gap": 6, "sites_by_unpaired_electrons": {"0": 6}}], "film": {"cells": 6, "atoms_in_a_cell": {"Hf": 18, "O": 72, "Si": 18}, "atoms_of_all_its_cells_by_number_of_bonds_in_r2scan": {"Hf": {"5": 20, "6": 59, "7": 25, "8": 4}, "O": {"2": 219, "3": 196, "4": 17}, "Si": {"4": 107, "5": 1}}, "density_in_r2scan_rvv10_g_per_cm3": 5.42, "static_dielectric_constant_in_r2scan": 9.19, "electronic_dielectric_constant_in_r2scan": 3.09, "gap_in_hse06_ev": 5.94, "gap_in_r2scan_ev": 4.77}, "run_times": ["a batch of r²SCAN relaxations in our DFT code, 55 runs (108 atoms): 13 to 819 s each on 16 vCPUs (AMD EPYC).", "a batch of HSE06 relaxations in our DFT code, 25 runs (108 atoms): 52 to 1,777 s each on 16 vCPUs (AMD EPYC).", "a batch of HSE06 single points in our DFT code, 6 runs (108 atoms): 163 to 217 s each on 16 vCPUs (AMD EPYC)."]}